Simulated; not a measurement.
{"formula": "VRh8", "space_group": "I4/mmm", "property": "plasma frequency and Fermi velocity", "method": {"name": "r²SCAN", "program": "The DFT code and BoltzTraP2 26.3.1", "known_error": "In our tests on 28 metals, its plasma frequencies missed the measured ones by 13% in the median and were mostly too high, most of all in the magnets Fe and FeSn, at 1.7 and 2.6 times the measured."}, "notes": ["BoltzTraP2 interpolated the bands from 7650 irreducible k-points. The sums over the Fermi surface are at 300 K, without spin–orbit coupling. The plasma frequency is Drude's, unscreened. All electrons are taken to have one mean free path λ, which isn't calculated. Correlations that make electrons heavier are left out."], "structure": {"cell": {"a": 8.051, "c": 3.779}, "sites": [["V", "2a", 0, 0, 0], ["Rh", "8h", 0.3383, 0.3383, 0], ["Rh", "8i", 0.3303, 0, 0]], "relaxed_in": "r²SCAN", "starting_structure": "a calculated one, made by putting other elements into a structure from the Materials Project or the Crystallography Open Database and relaxing it with the learned potential PET-OMat"}, "values": {"plasma_frequency_eV": 5.1, "rms_fermi_velocity_1e5_m_per_s": 3.83, "resistivity_times_mean_free_path_1e-16_ohm_m2": 8.1, "lowest_plasma_frequency_eV": 4.8, "highest_plasma_frequency_eV": 5.65, "resistivity_times_mean_free_path_along_best_axis_1e-16_ohm_m2": 6.49, "resistivity_times_mean_free_path_along_worst_axis_1e-16_ohm_m2": 9.24}, "ground_state": {"method": "r²SCAN", "program": "dft", "energy_above_hull_meV_per_atom": 3, "magnetic_order": "none"}, "notes_on_the_results": {"notes": ["The plasma frequency is 4.80 eV in the ab plane and 5.65 along c, with a root mean square of 5.10. On their own k-mesh, these sums have 0.92 states per eV and atom at the Fermi level.", "The resistivity times λ is 9.24 × 10⁻¹⁶ Ω m² in the ab plane and 6.49 along c, with a harmonic mean of 8.10."]}, "run_times": {"this_property": ["r²SCAN single point with band energies, 2 runs (9 atoms, 375 k-points): 11 s (bands at 78 k-points) and 15 s (bands at 159 k-points) on 4 vCPUs (AMD EPYC).", "r²SCAN single point with band energies, 20 runs (9 atoms, 375 k-points): from 9 s (bands at 320 k-points) to 28 s (bands at 850 k-points) on 16 vCPUs (AMD EPYC), summing to 6.1 min.", "BoltzTraP2, band interpolation and Boltzmann transport, 5 runs (9 atoms, 16 bands): from 5 s (78 irreducible k-points) to 68 s (2,730 irreducible k-points) on 4 vCPUs (AMD EPYC), summing to 1.7 min.", "BoltzTraP2, band interpolation and Boltzmann transport (9 atoms, 16 bands, 7,650 irreducible k-points): 4.4 min on 32 vCPUs (AMD EPYC).", "Together these used 4.1 vCPU-hours."]}}